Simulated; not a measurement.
{"formula": "K4AgF5", "space_group": "I4/m", "property": "orbital make-up of the electronic states", "method": {"name": "r²SCAN, with Löwdin's projections of the states", "program": "our DFT code", "known_error": "In our tests on 61 crystals, our DFT code and VASP agreed within 0.05 eV on a centre and 1 point on a share nine times in ten, but another choice of orbitals often changes a share by 10 to 60% of itself, and typically moves a centre by 0.1 eV, or by 0.3 for an early metal's d and 0.7 for a metal's p."}, "notes": ["Our DFT code projects the states on free atoms' orbitals, made orthogonal by Löwdin's method, and our own script averages over energy, so counts and shares are approximate.", "A shell's centre is the mean energy of the middle 80% of its filled states, over all its element's atoms, and its marks are the means around their 10% and 90% points. Its count includes its share of the bonds, so a formally empty shell has one too.", "What a shell has below the lowest energy that is counted, as in the 2s bands of N, O and F, is left out, so its count can be short.", "Energies are from the valence-band top, and states are counted down to −12 eV, or −17 for K 3p. A shell may have gaps between its marks, so its centre is a mean and needn't be a level. Weight in a distant band can pull a mark far out, and the centre too.", "The shares of the highest filled and the lowest empty state are means over any states that are degenerate with them. Those within 0.3 eV can differ, since a flatter band nearby can outweigh that state.", "The remaining notes are on the crystal's structure and ground state.", "r²SCAN puts Cu's and Ag's filled d levels too high, so such a compound's gap is typically 1 to 2 eV too narrow, and can close."], "caution": "Some of these results are doubtful; see the notes after them.", "values": {"filled_shells": {"K 3p": {"electrons_per_atom": 6.0, "centre_eV": -11.64, "lower_mark_eV": -11.9, "upper_mark_eV": -11.5}, "Ag 4d": {"electrons_per_atom": 10.0, "centre_eV": -0.99, "lower_mark_eV": -2.9, "upper_mark_eV": -0.1}, "F 2p": {"electrons_per_atom": 5.8, "centre_eV": -2.6, "lower_mark_eV": -3.2, "upper_mark_eV": -2.0}}, "shares_within_0.3_eV_of_the_valence_band_top_percent": {"Ag 4d": 72, "F 2p": 27, "the rest": 1}, "shares_within_0.3_eV_of_the_conduction_band_bottom_percent": {"F 2p": 6, "the rest": 94}, "shares_of_the_highest_filled_state_percent": {"Ag 4d": 69, "F 2p": 31, "the rest": 1}, "shares_of_the_lowest_empty_state_percent": {"F 2p": 4, "the rest": 95}}, "structure": {"cell": {"a": 8.242, "c": 5.258}, "sites": [["K", "8h", 0.2037, 0.4009, 0], ["Ag", "2a", 0, 0, 0], ["F", "2b", 0, 0, 0.5], ["F", "8h", 0.0931, 0.7122, 0]], "relaxed_in": "r²SCAN", "starting_structure": "a calculated one from the Alexandria database"}, "ground_state": {"method": "r²SCAN", "program": "our DFT code", "energy_above_hull_meV_per_atom": 19, "magnetic_order": "none"}, "notes_on_the_results": {"notes": ["The highest energy at which K 3p holds most of the states is −11.41 eV, and the next band begins 7.90 eV above that.", "The rest of the states lies in shells that aren't named, such as most elements' outer s, or in no orbital, as between the atoms. At the conduction-band bottom it is so large that the named shells are a poor description. Most metals' empty p shells aren't projected on, so their neighbours' counts and shares take in part of that weight."]}, "run_times": {"this_property": ["Our DFT code, r²SCAN single point with density of states (10 atoms, 6×6×6 k-mesh, 13×13×13 k-mesh for the density of states): 41 s on 16 vCPUs (Intel Xeon)."]}}